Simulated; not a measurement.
{"formula": "GaP", "space_group": "F-43m", "property": "point defect", "of": {"defect": "Sn on Ga's site"}, "method": {"name": "HSE06 supercell at one k-point, with the atoms relaxed from where r²SCAN left them after a search in PBEsol, and corrected for its size, with r²SCAN's changes of energy in a larger supercell of 128 atoms", "program": "VASP 6.6.1, with our DFT code for the band gap and the permittivities, and pydefect 0.10.1 for the correction", "known_error": "Twenty donors' levels were 0.13 eV from measured ones on average, but the eight deeper than 0.1 eV were 0.3 off and the worst 1.2; those tests had no larger supercell and no relaxation in the hybrid."}, "notes": ["Charges from +1 to −1 were calculated, in a supercell of 54 atoms whose images lie 11.6 Å apart. There, at one mean-value k-point, away from Γ, VASP relaxed eight defect structures with PBEsol, and then, with r²SCAN, the best at each charge that the defect held. A relaxation stops, often at its first step in the second functional, once it is predicted to gain under 4 meV more in the first or 8 meV in the second, and that gain is counted. One that runs out of steps may have up to 50 meV left. The size correction (after Kumagai and Oba) uses a static permittivity of 11.4.", "A DX centre isn't ruled out, since the search has missed that deep state of charge −1 in other such donors. Only the nearest neighbours are listed, so longer bonds may be left out.", "A shallow level's depth isn't the hybrid's own, since the model takes its mass and permittivity from the study in r²SCAN.", "The remaining notes are on the crystal's structure and ground state.", "The gap in r²SCAN is typically 20 to 30% too narrow, by our tests."], "values": {"host_band_gap_eV": 2.27, "stable_charges": [1, 0], "further_charges_may_be_stable": true, "transition_levels": [{"charges": "+1/0", "above_valence_band_eV": 2.23, "below_conduction_band_eV": 0.03, "kind": "shallow donor"}]}, "measured": ["Measured on GaP (F-43m): defect level below the conduction band 0.065 eV (for Sn, donor, Ga site, optical or Hall).", "Measured on GaP (F-43m): defect level below the conduction band 69 meV (for Sn, donor).", "Measured on GaP (F-43m): defect level below the conduction band 0.072 eV (for Sn, donor)."], "structure": {"cell": {"a": 5.452}, "sites": [["Ga", "4a", 0, 0, 0], ["P", "4c", 0.25, 0.25, 0.25]], "relaxed_in": "r²SCAN", "starting_structure": "a measured one from the Crystallography Open Database"}, "ground_state": {"method": "r²SCAN", "program": "our DFT code", "energy_above_hull_meV_per_atom": 0, "magnetic_order": "none"}, "notes_on_the_results": {"notes": ["VASP then relaxed the perfect cell and four of the defect's structures in HSE06, on the same lattice. The perfect cell's atoms hardly moved. The valence-band top is the perfect cell's highest level, moved by r²SCAN's step from its k-point to the true top, and the gap of 2.3 eV is HSE06's by our DFT code.", "With r²SCAN, VASP also relaxed the states that are stable or nearly so in a larger supercell, of 128 atoms whose images lie 15.4 Å apart, and corrected them likewise. That changed their energies by 0.00 eV at +1, 0.00 eV at 0 and −0.01 eV at −1. HSE06 wasn't run in that cell, and its energies at those charges are given the same changes.", "As the Fermi level rises through the gap, the defect's charge goes from +1 to 0. (+1/0) is shallow: no deeper state of its electron was found, and a hydrogen-like model with a calculated band mass of 0.32 free-electron masses binds it by roughly 0.034 eV. No negative state was found to be stable in the gap (but no starting structure put a second electron into the first one's distortion).", "Counting from the valence-band top, the study from r²SCAN's energies, in the same gap, has (+1/0) at 2.02 eV. That study's energy at a charge of 0 isn't plain r²SCAN's, whose self-interaction tends to spread a carrier. The trapped electron's energy is taken from its orbital, as calculated in the same structure without that carrier. Not all of that study's levels are settled.", "At a charge of +1, it has 4 P at 2.48 Å, where Ga had 4 P at 2.36 Å.", "At a charge of −1 it can rearrange, but the best such structure that was found misses being stable by 0.09 eV where it comes nearest: it has 4 P at 2.53 to 2.85 Å, where Ga had 4 P at 2.36 Å, and lies 0.8 Å off the site.", "The defect's own relaxation in HSE06 gained 0.00 eV at +1, 0.01 eV at 0 and 0.02 eV at −1."]}, "run_times": {"this_property": ["Our DFT code, r²SCAN single point (2 atoms, 6×6×6 k-mesh): 5 s on 4 vCPUs (Intel Xeon).", "Our DFT code, HSE06 single point with band energies (2 atoms, 6×6×6 k-mesh, bands at 2 k-points): 8 s on 16 vCPUs (AMD EPYC).", "Our DFT code, r²SCAN single point with band energies (2 atoms, 432 k-points, bands at 4 k-points): 2 s on 4 vCPUs (AMD EPYC 9R45).", "Our DFT code, r²SCAN DFPT Γ-point phonons, permittivity and Born charges with their ground state (2 atoms, 7×7×7 k-mesh, 12×12×12 k-mesh for the density and further k-points of its own for the field's response): 9 s on 4 vCPUs (Intel Xeon 6975P-C).", "pydefect, finite-size charge corrections, 16 runs: 1 to 4 s each on 4 vCPUs (AMD EPYC), summing to 39 s.", "Its runs, timed or not, include those on the perfect crystal, and the semilocal search for the defect's structures."]}}